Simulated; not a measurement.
{"formula": "Sr2Ag4Zn3Al", "space_group": "P-4m2", "property": "Bader charges", "method": {"name": "r²SCAN, with Bader's analysis of the density", "program": "our DFT code", "known_error": "In our tests on over 100 crystals, our DFT code's and VASP's mean charges of an element differed by 0.01 e in the median, and by about 0.3 e at most, in perchlorates, where our DFT code's match a calculation with all the electrons."}, "notes": ["Sites are numbered by element in the order of the structure's list, and are given only where an element's atoms differ by 0.05 e or more.", "A Bader charge is not an oxidation state: in a salt it's usually smaller, and in an alloy it also counts how the atoms share the space.", "Our own script averages the atoms' charges, and gives any maximum of the density on a bond between two like atoms of a non-metal or metalloid to those atoms.", "Electrons between the atoms, as in an electride, count as an atom's unless the density has a maximum there."], "structure": {"cell": {"a": 4.494, "c": 10.772}, "sites": [["Sr", "2g", 0, 0.5, 0.2479], ["Ag", "1a", 0, 0, 0], ["Ag", "1b", 0.5, 0.5, 0], ["Ag", "2g", 0, 0.5, 0.63], ["Zn", "1c", 0.5, 0.5, 0.5], ["Zn", "2g", 0, 0.5, 0.8725], ["Al", "1d", 0, 0, 0.5]], "relaxed_in": "r²SCAN", "starting_structure": "a calculated one from the Alexandria database"}, "values": {"mean_charges_e": {"Sr": 1.41, "Ag": -0.87, "Zn": -0.05, "Al": 0.83}, "charges_of_unlike_sites_e": {"Ag1": -0.52, "Ag2": -0.53, "Ag3": -1.22, "Zn1": 0.0, "Zn2": -0.08}, "mean_basin_volumes_Å3": {"Sr": 19.9, "Ag": 26.3, "Zn": 18.9, "Al": 15.9}}, "ground_state": {"method": "r²SCAN", "program": "our DFT code", "energy_above_hull_meV_per_atom": 56, "magnetic_order": "none"}, "run_times": {"this_property": ["Our DFT code, r²SCAN single point with Bader charges (10 atoms, 384 k-points): 80 s on 4 vCPUs (Intel Xeon)."]}}